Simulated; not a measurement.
{"formula": "TiZn6", "space_group": "R-3m", "property": "optical response and colour of a metal", "method": {"name": "r²SCAN", "program": "dft", "known_error": "In our tests on 21 metals, its reflectance near 633 nm missed the measured one by 4 percentage points in the median, but by 19 to 28 in copper, TiN and AuAl₂, and in an earlier test by 38 in VN."}, "notes": ["The spectrum is that of independent particles, without local fields or spin–orbit coupling. The free electrons' damping isn't calculated, but taken as 0.1 eV. The transitions between bands are smeared by 0.1 eV, and their lifetimes, which would smooth peaks and dips, are left out.", "A reflectance is a flat surface's at normal incidence, and the colour is that of its mirror reflection in daylight. They and ε are means over polarisations. The film is free-standing and has that mean ε, and the sunlight is AM1.5G. The sphere is far smaller than the wavelength, and a value for a range is a mean over photon energy. The dip is the lowest clear local minimum from 390 to 750 nm, and its place is only rough.", "The lowest plasmon is taken as the first energy at which ε₁ rises through zero with an ε₂ under 2, or under 5 if that zero is sharp. The strongest peak of energy loss can lie far higher. Over 8 eV ε₁ often grazes zero, so the plasmon can be many eV wide, and another zero could have counted. Its energy hasn't been tested against measurement."], "values": {"unscreened_plasma_energy_of_free_electrons_eV": 4.48, "least_unscreened_plasma_energy_over_polarisations_eV": 4.13, "polarisation_of_plasmon_and_onset": "across c", "lowest_plasmon_eV": 13.23, "interband_onset_eV": null, "reflectance_percent": {"450 nm": 53, "550 nm": 41, "633 nm": 47, "650 nm": 48}, "permittivity_at_633_nm": {"ε1": 2.9, "ε2": 15}, "dip_in_reflectance": {"wavelength_nm": 540, "reflectance_percent": 41}, "interband_ε2": {"0.5 eV": 45, "0.75 eV": 28, "1 eV": 26, "1.25 eV": 23, "1.5 eV": 20, "2 eV": 15, "3 eV": 22, "5 eV": 9.8}, "colour_CIELAB": {"L*": 72, "a*": 6, "b*": -9, "C*": 11}, "sunlight_absorbed_by_an_opaque_piece_percent": 46, "daylight_through_a_10_nm_film_percent": 30, "width_of_hyperbolic_range_eV": 0.0, "absorption_of_a_small_sphere_in_water_um2_per_um3": {"400 to 700 nm": 11, "700 to 1350 nm": 6.3}, "mean_interband_ε2_from_800_to_2500_nm": 27}, "structure": {"cell": {"a": 4.201, "c": 20.808}, "sites": [["Ti", "3a", 0, 0, 0], ["Zn", "6c", 0, 0, 0.1308], ["Zn", "6c", 0, 0, 0.2557], ["Zn", "6c", 0, 0, 0.3921]], "relaxed_in": "r²SCAN", "starting_structure": "a calculated one from the Alexandria database"}, "ground_state": {"method": "r²SCAN", "program": "dft", "energy_above_hull_meV_per_atom": 26, "magnetic_order": "none"}, "notes_on_the_results": {"notes": ["The free electrons' plasma energy is 4.48 eV (4.6 across c and 4.1 along c). The plasmon is given for light polarised across c, where the crystal conducts best. That polarisation's ε₁ first rises through zero at 1.11 eV, but with an ε₂ of 19 that is too damped to count as a plasmon. The lowest zero that is sharp, or has little loss, is the plasmon at 13.23 eV.", "Up to 8 eV, the mean ε₂ of the transitions between bands has local peaks of 46 at 0.5 eV and 23 at 2.8 eV. For light polarised across c, the ε₂ of the transitions between bands is already over 1 at 0.3 eV, the lowest energy that is looked at, so no onset is given. A clear window, in which it stays under 1 just above the plasmon, is looked for only where the plasmon lies under 5 eV.", "At 633 nm, by axis, ε is 4.8 + 15i across c and −0.81 + 17i along c. Depending on the polarisation, it reflects 44% across c and 52% along c, a contrast of 7 points by the unrounded values.", "Between 0.5 and 5 eV, a small sphere of it in water absorbs with its most prominent peak at 2.15 eV, where its cross-section for each volume is 12 μm² per μm³ and ε is 1.3 + 12i for the polarisation that absorbs most. By 5 eV that cross-section has risen further, to 35. The sphere's plasmon needs ε₁ near −3.5 and a small ε₂.", "From 1.12 eV to 2.07 eV, ε₁ is negative for one polarisation and positive for another, and that is the widest of several such stretches. But to count as hyperbolic it has to be larger in size than ε₂ in both, and no such range is 0.05 eV wide. Within that stretch it comes nearest at 1.20 eV, where ε is 2.5 + 21i across c and −4.2 + 33i along c."]}, "run_times": {"this_property": ["r²SCAN single point with independent-particle optics (7 atoms, 500 k-points, 81 bands, k·p interpolation between the k-points): 33 s on 4 vCPUs (AMD EPYC)."]}}